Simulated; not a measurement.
{"formula": "Zr2Fe2Rh2GaAl", "space_group": "P-4m2", "property": "Bader charges", "method": {"name": "r²SCAN, with Bader's analysis of the density", "program": "our DFT code", "known_error": "In our tests on over 100 crystals, our DFT code's and VASP's mean charges of an element differed by 0.01 e in the median, and by about 0.3 e at most, in perchlorates, where our DFT code's match a calculation with all the electrons."}, "notes": ["A Bader charge is not an oxidation state: in a salt it's usually smaller, and in an alloy it also counts how the atoms share the space.", "Our own script averages the atoms' charges, and gives any maximum of the density on a bond between two like atoms of a non-metal or metalloid to those atoms.", "Electrons between the atoms, as in an electride, count as an atom's unless the density has a maximum there.", "The remaining notes are on the crystal's structure and ground state.", "r²SCAN puts the magnetic metals Cr, Fe and Co too low in energy beside many of their compounds, so one that has been made can seem unstable, most of all where that element is among its competing phases.", "r²SCAN can give a metal moments that are too large, or that the real one lacks, and can choose the wrong order."], "values": {"mean_charges_e": {"Zr": 1.5, "Fe": -0.39, "Rh": -1.72, "Ga": -0.11, "Al": 1.34}, "mean_basin_volumes_Å3": {"Zr": 12.9, "Fe": 14.8, "Rh": 21.4, "Ga": 15.0, "Al": 8.7}}, "structure": {"cell": {"a": 4.443, "c": 6.184}, "sites": [["Zr", "1a", 0, 0, 0], ["Zr", "1c", 0.5, 0.5, 0.5], ["Fe", "2g", 0, 0.5, 0.2523], ["Rh", "2g", 0, 0.5, 0.742], ["Ga", "1b", 0.5, 0.5, 0], ["Al", "1d", 0, 0, 0.5]], "relaxed_in": "r²SCAN", "starting_structure": "a calculated one from the Open Quantum Materials Database"}, "ground_state": {"method": "r²SCAN", "program": "our DFT code", "energy_above_hull_meV_per_atom": 137, "magnetic_order": "antiferromagnetic"}, "run_times": {"this_property": ["Our DFT code, r²SCAN single point with Bader charges (8 atoms, 720 k-points, spin-polarised): 1.9 min on 16 vCPUs (Intel Xeon)."]}}